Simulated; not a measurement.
{"formula": "CsSrMnCl6", "space_group": "C2", "property": "relaxed structure and formation energy", "method": {"name": "r²SCAN+U+rVV10 (U = 1.7 eV on Mn)", "program": "dft", "known_error": "On oxides and halides with a U in our tests, it missed measured formation enthalpies by 0.03 eV per atom and volumes by 2% on average. Its competing phases and elements may have used any of our builds. Put on one zero, their energies agreed within 0.13 meV per atom in nine of ten, but about one magnetic run in fifty ended in another state."}, "notes": ["A learned potential took the relaxation's first steps, and DFT finished it. No distortion of lower symmetry was looked for, except any that an order of spins or orbitals brings, so the crystal may be unstable against one.", "The hull is built from a list of measured and predicted phases of these elements, in the same method. Most of those were relaxed by a learned potential and then loosely by DFT, which in a few left the potential's cell as it was.", "The energies of the metals with a U, and of O₂, F₂ and Cl₂, each have a shift that is fitted to measured formation enthalpies.", "A label such as Cl1 counts that element's sites, in the structure's order.", "The formation energy is relative to bcc Cs, fcc Sr (ferromagnetic in r²SCAN+rVV10, unlike the real metal; the moments lower that metal by about 8 meV per Sr atom), Mn's fitted energy and Cl₂'s fitted energy.", "Our list of phases has no other structure of this formula, so none was compared.", "In our tests on five chlorides and bromides, the gap in r²SCAN with a U was up to 1.5 eV too narrow.", "r²SCAN+U+rVV10 can choose the wrong magnetic order, or give one to a crystal that really has none."], "caution": "Some of these results are doubtful; see the notes after them.", "values": {"formation_energy_eV_per_atom": -1.973, "energy_above_hull_meV_per_atom": 105, "band_gap_eV": 0.93, "gap_is_direct": false, "least_direct_gap_eV": 0.96, "density_g_per_cm3": 2.66, "volume_Å3_per_atom": 33.84, "magnetic_order": "ferromagnetic", "kind_of_order_is_decided_in_this_method": false, "net_moment_μB_per_formula_unit": 4.0, "dimensions_of_bonding": 3, "is_polar": true, "nearest_neighbours_Å": {"Mn–Cl": 2.31, "Sr–Cl": 2.81, "Cs–Cl": 3.4}, "neighbours": {"Cs": "8 Cl (6 at 3.40 to 3.50 and 2 at 4.34 Å) [2 more Cl at 4.98 Å]", "Sr": "6 Cl (2 at 2.81, 2 at 2.89 and 2 at 2.92 Å)", "Mn": "6 Cl (2 at 2.31, 2 at 2.32 and 2 at 2.65 Å) [MnCl₆ octahedron, uneven bonds]", "Cl1": "1 Mn at 2.31 Å, 1 Sr at 2.92 Å and 1 Cs at 3.44 Å", "Cl2": "1 Mn at 2.32 Å, 1 Sr at 2.89 Å and 1 Cs at 3.40 Å", "Cl3": "1 Mn at 2.65 Å, 1 Sr at 2.81 Å and 2 Cs at 3.50 and 4.34 Å"}, "shortest_distances_of_other_pairs_Å": {"Sr–Mn": 3.95}, "lowest_mixture_of_other_formulas": [{"formula": "Cs2MnCl6", "space_group": "Fm-3m", "share_of_atoms": 0.5, "formation_energy_eV_per_atom": -1.705, "structure_is_from": "the Materials Project"}, {"formula": "SrCl2", "space_group": "Pnma", "share_of_atoms": 0.333, "formation_energy_eV_per_atom": -2.857, "structure_is_by_analogy": true}, {"formula": "MnCl2", "space_group": "R-3m", "share_of_atoms": 0.167, "formation_energy_eV_per_atom": -1.635, "structure_is_from": "the Materials Project"}], "energy_above_that_mixture_meV_per_atom": 105}, "structure": {"cell": {"a": 7.315, "b": 11.084, "c": 7.533, "beta": 94.32}, "sites": [["Cs", "2a", 0, 0, 0], ["Sr", "2b", 0, 0.6809, 0.5], ["Mn", "2b", 0, 0.3162, 0.5], ["Cl", "4c", 0.1537, 0.4627, 0.6702], ["Cl", "4c", 0.1592, 0.1707, 0.6699], ["Cl", "4c", 0.2457, 0.8105, 0.7326]], "relaxed_in": "r²SCAN+U+rVV10 (U = 1.7 eV on Mn)", "before_relaxation": {"source": "a calculated one from the Alexandria database", "space_group": "C2", "cell": {"a": 7.33, "b": 11.745, "c": 7.62, "beta": 92.08}, "sites": [["Cs", "2a", 0, 0, 0], ["Sr", "2b", 0, 0.6784, 0.5], ["Mn", "2b", 0, 0.3289, 0.5], ["Cl", "4c", 0.1333, 0.4682, 0.6757], ["Cl", "4c", 0.1477, 0.192, 0.6721], ["Cl", "4c", 0.2225, 0.8191, 0.7177]]}}, "notes_on_the_results": {"notes": ["The lowest orders that were compared lie within 1 meV per magnetic atom of each other, so in this method the crystal would order only below about 10 K, if at all, unless other pairs of spins couple more strongly.", "Through its 6 Cl, Sr shares edges with 3 Mn. Through its 6 Cl, Mn shares edges with 3 Sr. That count leaves out Cs.", "The SrCl₂ in the mixture lies 9 meV per atom below a measured form, which is in space group Fm-3m (COD 1541509).", "The magnetic order is undecided, since the lowest states are too close to rank with confidence.", "Occupations of the d shells' natural orbitals, out of 1 for each spin, with U = 1.7 eV on Mn: Mn, majority 1.00 × 3, 0.99, 0.60 and minority 0.25, 0.15, 0.07, 0.05 × 2.", "The electrons with a U may settle in several states, and this is the lowest that a search found in this cell.", "The band gap is indirect, from a point near k = (0.21, 0, 0.1) to a point near k = (0.01, 0.59, 0.5). Both edges of the gap belong to the majority spin. The least direct gap within one spin lies at a point near k = (0, 0.62, 0.5). Here k is in the reciprocal axes of the conventional cell."]}, "run_times": {"relaxation_and_ground_state": ["The learned potential PET-OMat, first guess at the structure, which DFT may not use (9 atoms): 11 s on 4 vCPUs (AMD EPYC).", "r²SCAN+U+rVV10 single point, 8 runs (9 atoms, spin-polarised): from 19 s (16 k-points, light settings) to 32 s (48 k-points, light settings) on 4 vCPUs (Intel Xeon), summing to 3.8 min.", "r²SCAN+U+rVV10 single point, 7 runs (spin-polarised): from 15 s (18 atoms, 24 k-points, light settings) to 47 s (18 atoms, 64 k-points) on 16 vCPUs (Intel Xeon), summing to 2.7 min.", "r²SCAN+U+rVV10 search for the lowest filling of the orbitals, 2 runs (9 atoms, 8 k-points, spin-polarised, light settings): 27 to 30 s each on 4 vCPUs (Intel Xeon).", "r²SCAN+U+rVV10 relaxation, 2 runs (9 atoms, spin-polarised): 16 s (60 k-points, 2 steps) and 22 s (32 k-points, 9 steps) on 16 vCPUs (Intel Xeon).", "r²SCAN+U+rVV10 single point with band energies, 2 runs (9 atoms, 128 k-points, spin-polarised): 38 s (bands at 65 k-points) and 41 s (bands at 133 k-points) on 16 vCPUs (Intel Xeon).", "Together these used 94 vCPU-minutes."]}}